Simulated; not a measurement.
{"formula": "YPd3Al2", "space_group": "P6_3/mmc", "property": "relaxed structure and formation energy", "method": {"name": "r²SCAN", "program": "dft", "known_error": "On alloys and other crystals with few anions or none in our tests, it missed measured formation enthalpies by 0.05 eV per atom and volumes by 1.5% on average. Its competing phases and elements may have used any of our builds. Put on one zero, their energies agreed within 0.13 meV per atom in nine of ten, but about one magnetic run in fifty ended in another state."}, "notes": ["A learned potential took the relaxation's first steps, and DFT finished it. No distortion of lower symmetry was looked for, except any that an order of spins or orbitals brings, so the crystal may be unstable against one.", "The hull is built from a list of measured and predicted phases of these elements, in the same method. Most of those were relaxed by a learned potential and then loosely by DFT, which in a few left the potential's cell as it was.", "In our tests the cohesive energies of 22 transition metals missed by 0.4 eV per atom on average, and a compound carries its elements' errors in proportion.", "The states at the Fermi level are averaged over about 0.1 eV.", "A label such as Pd1 counts that element's sites, in the structure's order.", "The formation energy is relative to hcp Y (ferromagnetic in r²SCAN, unlike the real metal; the moments lower that metal by about 40 meV per Y atom), fcc Pd (ferromagnetic in r²SCAN, unlike the real metal; the moments lower that metal by about 10 meV per Pd atom) and fcc Al.", "Our list of phases has no other structure of this formula, so none was compared."], "structure": {"cell": {"a": 4.329, "c": 12.695}, "sites": [["Y", "2b", 0, 0, 0.25], ["Pd", "2a", 0, 0, 0], ["Pd", "4f", "1/3", "2/3", 0.1262], ["Al", "4f", "1/3", "2/3", 0.573]], "relaxed_in": "r²SCAN", "before_relaxation": {"source": "a calculated one from the Open Quantum Materials Database", "space_group": "P6_3/mmc", "cell": {"a": 4.352, "c": 12.714}, "sites": [["Y", "2b", 0, 0, 0.25], ["Pd", "2a", 0, 0, 0], ["Pd", "4f", "1/3", "2/3", 0.1265], ["Al", "4f", "1/3", "2/3", 0.575]]}}, "values": {"formation_energy_eV_per_atom": -0.965, "energy_above_hull_meV_per_atom": 0, "cohesive_energy_eV_per_atom": 4.9, "band_gap_eV": 0.0, "states_at_fermi_level_per_eV_per_atom": 0.37, "unenhanced_sommerfeld_coefficient_mJ_per_K2_per_mol_of_atoms": 0.87, "density_g_per_cm3": 7.45, "volume_Å3_per_atom": 17.17, "magnetic_order": "none", "dimensions_of_bonding": 3, "is_polar": false, "nearest_neighbours_Å": {"Pd–Al": 2.53, "Y–Pd": 2.95}, "neighbours": {"Y": "8 Pd (6 at 2.95 and 2 at 3.17 Å) and 6 Al at 3.36 Å", "Pd1": "6 Al at 2.67 Å, 6 Pd at 2.97 Å and 2 Y at 3.17 Å", "Pd2": "4 Al (1 at 2.53 and 3 at 2.59 Å), 3 Y at 2.95 Å and 4 Pd (3 at 2.97 and 1 at 3.14 Å)", "Al": "7 Pd (1 at 2.53, 3 at 2.59 and 3 at 2.67 Å), 3 Al at 3.11 Å and 3 Y at 3.36 Å"}, "lowest_mixture_of_other_formulas": [{"formula": "YPd2Al", "space_group": "P6_3/mmc", "share_of_atoms": 0.667, "formation_energy_eV_per_atom": -0.962, "structure_is_from": "the Materials Project"}, {"formula": "PdAl", "space_group": "P2_13", "share_of_atoms": 0.333, "formation_energy_eV_per_atom": -0.926, "structure_is_from": "the Materials Project"}], "energy_above_that_mixture_meV_per_atom": -15}, "notes_on_the_results": {"notes": ["The relaxed crystal is itself among the listed phases, one from OQMD.", "No lower state came from starting with parallel spins."]}, "run_times": {"relaxation_and_ground_state": ["The learned potential PET-MAD, first guess at the structure, which DFT may not use (12 atoms): 10 s on 4 vCPUs (AMD EPYC).", "r²SCAN single point, 5 runs (12 atoms): from 7 s (192 k-points, light settings) to 17 s (576 k-points) on 4 vCPUs (AMD EPYC), summing to 58 s.", "r²SCAN relaxation, 2 runs (12 atoms): 8 s (243 k-points, 5 steps) and 11 s (576 k-points, 4 steps) on 16 vCPUs (AMD EPYC).", "r²SCAN single point with band energies (12 atoms, 243 k-points, bands at 120 k-points): 9 s on 16 vCPUs (AMD EPYC).", "Together these used 12 vCPU-minutes."]}}